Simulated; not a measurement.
{"formula": "NaTlHfCl6", "space_group": "P-31c", "property": "orbital make-up of the electronic states", "method": {"name": "r²SCAN+rVV10, with Löwdin's projections of the states", "program": "our DFT code", "known_error": "In our tests on 61 crystals, our DFT code and VASP agreed within 0.05 eV on a centre and 1 point on a share nine times in ten, but another choice of orbitals often changes a share by 10 to 60% of itself, and typically moves a centre by 0.1 eV, or by 0.3 for an early metal's d and 0.7 for a metal's p."}, "notes": ["Our DFT code projects the states on free atoms' orbitals, made orthogonal by Löwdin's method, and our own script averages over energy, so counts and shares are approximate.", "A shell's centre is the mean energy of the middle 80% of its filled states, over all its element's atoms, and its marks are the means around their 10% and 90% points. Its count includes its share of the bonds, so a formally empty shell has one too.", "Energies are from the valence-band top, and states are counted down to −17 eV. A shell may have gaps between its marks, so its centre is a mean and needn't be a level. Weight in a distant band can pull a mark far out, and the centre too.", "The shares of the highest filled and the lowest empty state are means over any states that are degenerate with them. Those within 0.3 eV can differ, since a flatter band nearby can outweigh that state.", "The rest of the states lies in shells that aren't named, such as most elements' outer s, or in no orbital, as between the atoms. Most metals' empty p shells aren't projected on, so their neighbours' counts and shares take in part of that weight.", "These states are calculated without spin–orbit coupling, which would split Hf 5d and Tl 6p.", "The remaining notes are on the crystal's structure and ground state.", "The gap of a halide in r²SCAN+rVV10 is typically 25 to 35% too narrow, by our tests.", "With spin–orbit coupling a gap in r²SCAN+rVV10 is usually too narrow, so it needn't be nearer the real one than the gap without."], "structure": {"cell": {"a": 6.914, "c": 12.813}, "sites": [["Na", "2c", "1/3", "2/3", 0.25], ["Tl", "2b", 0, 0, 0], ["Hf", "2d", "2/3", "1/3", 0.25], ["Cl", "12i", 0.0329, 0.3908, 0.6383]], "relaxed_in": "r²SCAN+rVV10", "starting_structure": "a calculated one from the Alexandria database"}, "values": {"filled_shells": {"Tl 6s": {"electrons_per_atom": 2.0, "centre_eV": -2.83, "lower_mark_eV": -4.6, "upper_mark_eV": -0.4}, "Tl 6p": {"electrons_per_atom": 0.7, "centre_eV": null, "lower_mark_eV": null, "upper_mark_eV": -1.5}, "Hf 5d": {"electrons_per_atom": 2.4, "centre_eV": null, "lower_mark_eV": null, "upper_mark_eV": -2.3}, "Cl 3p": {"electrons_per_atom": 5.4, "centre_eV": -2.12, "lower_mark_eV": -3.5, "upper_mark_eV": -1.1}}, "shares_within_0.3_eV_of_the_valence_band_top_percent": {"Cl 3p": 66, "Tl 6s": 31, "Hf 5d": 1, "the rest": 2}, "shares_within_0.3_eV_of_the_conduction_band_bottom_percent": {"Hf 5d": 71, "Cl 3p": 12, "Tl 6p": 10, "the rest": 6}, "shares_of_the_highest_filled_state_percent": {"Cl 3p": 67, "Tl 6s": 32, "the rest": 1}, "shares_of_the_lowest_empty_state_percent": {"Hf 5d": 70, "Tl 6p": 17, "Cl 3p": 7, "the rest": 6}}, "ground_state": {"method": "r²SCAN+rVV10", "program": "our DFT code", "energy_above_hull_meV_per_atom": 38, "magnetic_order": "none"}, "notes_on_the_results": {"notes": ["Part of Tl 6p lies far down, among the s bands, which pull its lower mark down to −14.4 eV, and can pull its centre too, which comes out at −5.28 eV, so neither is given as a value.", "Part of Hf 5d lies far down, among the s bands, which pull its lower mark down to −14.3 eV, and can pull its centre too, which comes out at −4.22 eV, so neither is given as a value."]}, "run_times": {"this_property": ["Our DFT code, r²SCAN+rVV10 single point with density of states (18 atoms, 75 k-points, 500-point k-mesh for the density of states): 43 s on 16 vCPUs (Intel Xeon)."]}}